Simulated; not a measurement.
{"formula": "Rb2Cu2SeS", "space_group": "Amm2", "property": "refractive index and optical absorption", "method": {"name": "r²SCAN+rVV10 by independent particles, moved to HSE06's gap, without excitons, local fields, phonons or spin–orbit coupling", "program": "dft", "known_error": "In our tests on 54 crystals with direct gaps over 1.2 eV, it missed the refractive index measured below the gap by 3% on average, while Abbe numbers were about a quarter too high, and absorption near the edge was often only half the measured."}, "notes": ["The onsets share the error of HSE06's gap. In our tests on 80 compounds of Cu or Ag, HSE06 missed the measured gap by 0.35 eV on average, and was usually too narrow.", "The remaining notes are on the crystal's structure and ground state.", "r²SCAN+rVV10 puts Cu's and Ag's filled d levels too high, so such a compound's gap is typically 0.6 to 1.1 eV too narrow, and can close."], "structure": {"cell": {"a": 4.972, "b": 5.009, "c": 14.7}, "sites": [["Rb", "2a", 0, 0, 0], ["Rb", "2b", 0.5, 0, 0.2944], ["Cu", "4c", 0.2512, 0, 0.6401], ["Se", "2a", 0, 0, 0.7688], ["S", "2b", 0.5, 0, 0.5209]], "relaxed_in": "r²SCAN+rVV10", "starting_structure": "a calculated one from the Open Quantum Materials Database"}, "values": {"refractive_index_at_long_wavelengths": 2.04, "electronic_permittivity": 4.16, "refractive_index_at_589_nm": 2.21, "refractive_index_at_589_nm_by_polarisation": {"along a": 2.58, "along b": 1.86, "along c": 2.14}, "birefringence_at_long_wavelengths": 0.444, "birefringence_at_589_nm": 0.726, "abbe_number": null, "onset_of_direct_absorption_at_1_per_μm_eV": 2.65, "onset_above_band_gap_eV": 0.02, "onset_of_direct_absorption_at_10_per_μm_eV": 2.81, "direct_absorption_at_589_nm_per_μm": 0, "efficiency_of_an_ideal_solar_cell_0.5_μm_thick_by_direct_absorption_percent": 9.6}, "ground_state": {"method": "r²SCAN+rVV10", "program": "dft", "energy_above_hull_meV_per_atom": 2, "magnetic_order": "none"}, "notes_on_the_results": {"notes": ["Every transition is moved up by 0.90 eV, which makes the least direct gap 2.65 eV, as in HSE06. The band gap in HSE06 is 2.63 eV, and without phonons nothing is absorbed between the two.", "The transition across r²SCAN+rVV10's least direct gap, at Γ, is allowed: its Kane energy 2|p|²/m is 2.96 eV, as a mean over polarisations (8.9 along a, 0.00 along b and 0.00 along c).", "Some polarisation reaches 1 per μm at 2.65 eV, and at 4.08 eV all of them do, a spread of 1.43 eV. By axis, it is first reached at 2.65 eV along a, 3.77 eV along b and 4.08 eV along c.", "Up to 10 eV, the mean ε₂, smoothed by 0.1 eV, has peaks of 3.6 at 3.3 eV, 2.0 at 4.3 eV, 7.0 at 5.4 eV and 4.4 at 7.2 eV.", "The mean index rises by 0.2609 from 656 to 486 nm, for an Abbe number of 4.7, which doesn't count, since the crystal absorbs at or near those wavelengths.", "Sunlight (AM1.5G) offers 4.7 mA/cm² above the band gap of 2.63 eV, of which a film 500 nm thick on a mirror, with no reflection at its front, absorbs 4.5. With only the radiative loss of a perfect absorber with that gap, a film's efficiency would be 9.6%."]}, "run_times": {"this_property": ["HSE06 single point with band energies (6 atoms, 75 k-points, bands at 2 k-points): 16 s on 16 vCPUs (AMD EPYC).", "r²SCAN+rVV10 single point with independent-particle optics (6 atoms, 120 k-points, 60-point k-mesh for the optics, 72 bands, k·p interpolation between the k-points): 44 s on 4 vCPUs (AMD EPYC).", "r²SCAN+rVV10 single point with independent-particle optics (6 atoms, 120 k-points, 1 k-point for the optics, 13 empty bands): 29 s on 4 vCPUs (AMD EPYC).", "Together these used 9.1 vCPU-minutes."]}}